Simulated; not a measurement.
{"formula": "Nb5Si3B", "space_group": "P6_3/mcm", "property": "pair of antisites", "of": {"defect": "B and Si on each other's sites", "charge": 0}, "method": {"name": "r²SCAN supercell, relaxed in a fixed cell", "program": "dft", "known_error": "It wasn't checked against measurement; in our tests larger cells changed it by up to 0.52 eV, and may change it by more where the two atoms aren't neighbours or leave their sites."}, "notes": ["Two nearby atoms of unlike elements, from among B, Nb and Si, were exchanged in a supercell of 54 atoms that repeats every 9.3 Å, and all atoms were relaxed in the fixed cell.", "An element's sites are numbered in the order in which the structure lists them."], "values": {"energy_to_exchange_two_nearby_atoms_eV": 2.8}, "structure": {"cell": {"a": 7.639, "c": 5.262}, "sites": [["Nb", "4d", "1/3", "2/3", 0], ["Nb", "6g", 0.2473, 0, 0.25], ["Si", "6g", 0.5978, 0, 0.25], ["B", "2b", 0, 0, 0]], "relaxed_in": "r²SCAN", "starting_structure": "a calculated one from the Materials Project"}, "ground_state": {"method": "r²SCAN", "program": "dft", "energy_above_hull_meV_per_atom": 0, "magnetic_order": "none"}, "notes_on_the_results": {"notes": ["The cheapest pair that stays exchanged is B–Si (3.34 Å), whose exchange takes 2.80 eV.", "The mean distance to the atoms that were nearest to each site goes from 2.30 to 2.44 Å with Si on B's site (6 Nb) and from 2.72 to 2.67 Å with B on Si's site (9 Nb, which end at 2.55 to 3.01 Å).", "A learned potential (PET-OMat) gave DFT its first guesses, and found no other low minimum by pushing the atoms around this pair, leaving aside any in which it goes back. Also relaxed: Nb1–Si (2.67 Å), 1.76 eV higher; B–Nb2 (4.38 Å) from a pushed guess, 6.25 eV higher; B–Nb2 (4.38 Å) from its first guess, 6.99 eV higher. Part of that comparison is only on the relaxation's coarser k-points. B–Nb2 (2.30 Å) doesn't count, since on relaxing one of the two atoms goes back to its own site. Further pairs were relaxed only with that potential, which puts Nb2–Si (2.89 Å), Nb2–Si (2.68 Å) and B–Nb1 (4.41 Å) higher, though it can misrank them."]}, "run_times": {"this_property": ["The learned potential PET-OMat, relaxations of a supercell with an antisite pair, 2 runs (54 atoms): 33 s (6 defect positions) and 37 s (1 defect position) on 16 vCPUs (AMD EPYC).", "r²SCAN relaxation in a fixed cell, 7 runs (54 atoms, 3×3×3 k-mesh): from 34 s (4 steps) to 74 s (14 steps) on 16 vCPUs (AMD EPYC), summing to 5.7 min.", "r²SCAN single point, 13 runs: from 13 s (18 atoms, 588 k-points) to 2.7 min (54 atoms, 196 k-points) on 16 vCPUs (AMD EPYC), summing to 14 min.", "r²SCAN single point (18 atoms, 81 k-points): 11 s on 4 vCPUs (AMD EPYC).", "Together these used 5.5 vCPU-hours.", "Its runs, timed or not, include those on the perfect crystal."]}}